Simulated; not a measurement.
{"formula": "YZrMo4", "space_group": "F-43m", "property": "orbital make-up of the electronic states", "method": {"name": "r²SCAN, with Löwdin's projections of the states", "program": "our DFT code", "known_error": "In our tests on 61 crystals, our DFT code and VASP agreed within 0.05 eV on a centre and 1 point on a share nine times in ten, but another choice of orbitals often changes a share by 10 to 60% of itself, and typically moves a centre by 0.1 eV, or by 0.3 for an early metal's d and 0.7 for a metal's p."}, "notes": ["Our DFT code projects the states on free atoms' orbitals, made orthogonal by Löwdin's method, and our own script averages over energy, so counts and shares are approximate.", "A shell's centre is the mean energy of the middle 80% of its filled states, over all its element's atoms, and its marks are the means around their 10% and 90% points. Its count includes its share of the bonds, so a formally empty shell has one too.", "Energies are from the Fermi level, and states are counted down to −17 eV. A shell may have gaps between its marks, so its centre is a mean and needn't be a level. Weight in a distant band can pull a mark far out, and the centre too.", "Densities of states are of both spins, and are converged to about 5%, except beside narrow peaks and in dips. Those at the Fermi level are averaged over about 0.1 eV, so beside a steep edge they take in its tail.", "The rest of the states lies in shells that aren't named, such as most elements' outer s, or in no orbital, as between the atoms. Most metals' empty p shells aren't projected on, so their neighbours' counts and shares take in part of that weight.", "The d shell of Y is wide enough to take in part of the neighbours' states, so its weight in the filled states and at the Fermi level can be too high."], "structure": {"cell": {"a": 7.69}, "sites": [["Y", "4a", 0, 0, 0], ["Zr", "4c", 0.25, 0.25, 0.25], ["Mo", "16e", 0.6251, 0.6251, 0.6251]], "relaxed_in": "r²SCAN", "starting_structure": "a calculated one from the Alexandria database"}, "values": {"filled_shells": {"Y 4d": {"electrons_per_atom": 2.1, "centre_eV": -1.55, "lower_mark_eV": -3.4, "upper_mark_eV": -0.3}, "Zr 4d": {"electrons_per_atom": 2.9, "centre_eV": -1.38, "lower_mark_eV": -3.2, "upper_mark_eV": -0.2}, "Mo 4d": {"electrons_per_atom": 5.2, "centre_eV": -1.94, "lower_mark_eV": -3.5, "upper_mark_eV": -0.5}}, "states_at_the_fermi_level_per_eV_per_atom": 0.73, "mean_states_per_eV_per_atom_in_ranges_from_the_fermi_level": {"−1.5 to 0 eV": 1.32, "−0.3 to 0 eV": 1.04, "0 to 0.3 eV": 0.56, "0 to 1.5 eV": 0.79}, "shares_at_the_fermi_level_percent": {"Mo 4d": 55, "Zr 4d": 20, "Y 4d": 11, "the rest": 15}, "states_at_the_fermi_level_per_eV_per_atom_of_its_element": {"Y 4d": 0.48, "Zr 4d": 0.86, "Mo 4d": 0.6}}, "ground_state": {"method": "r²SCAN", "program": "our DFT code", "energy_above_hull_meV_per_atom": 94, "magnetic_order": "none"}, "notes_on_the_results": {"notes": ["Within 1.5 eV of the Fermi level the density of states, per eV and atom and averaged over about 0.1 eV, is highest (1.66) at −0.50 eV. It stays above half of that from −2.33 to −0.03 eV, which reaches beyond those 1.5 eV. Within 1.5 eV of the Fermi level it is lowest (0.52) at +0.45 eV."]}, "run_times": {"this_property": ["Our DFT code, r²SCAN single point with density of states (6 atoms, 8×8×8 k-mesh, 15×15×15 k-mesh for the density of states): 23 s on 4 vCPUs (AMD EPYC)."]}}